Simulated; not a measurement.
{"formula": "RbP5", "space_group": "Pmc2_1", "property": "spin–orbit splittings at the band edges", "method": {"name": "r²SCAN with spin–orbit coupling", "program": "dft", "known_error": "In our tests on 11 semiconductors with no atom heavier than tellurium, r²SCAN's split-off energies were typically 5% under the measured ones (in Carrier and Wei, arXiv:cond-mat/0403409), while its gaps are usually too narrow, and its spin splittings have had only one test against measurement (Sakano et al., arXiv:1205.3005)."}, "notes": ["The bands, and so the gap, were made self-consistent with spin–orbit coupling, with no atom moved.", "Coordinates of k are in the reciprocal axes of the conventional cell.", "The remaining notes are on the crystal's structure and ground state.", "The gap in r²SCAN+rVV10 is typically 20 to 30% too narrow, by our tests."], "caution": "The crystal's structure or ground state is in some doubt; see the notes after the results.", "values": {"r²SCAN_gap_without_the_coupling_eV": 1.56, "r²SCAN_gap_with_the_coupling_eV": 1.56, "valence_top_at": "near k = (0, 0.5, 0.21)", "conduction_bottom_at": "zone-boundary point k = (0.5, 0, 0)", "valence_spin_splitting_meV": 0, "conduction_spin_splitting_meV": 0, "conduction_spin_splitting_coefficient_α_eV_Å": "under 0.05"}, "structure": {"cell": {"a": 6.547, "b": 7.392, "c": 12.501}, "sites": [["Rb", "2a", 0, 0.0069, 0], ["Rb", "2b", 0.5, 0.1746, 0.1602], ["P", "2a", 0, 0.3518, 0.2105], ["P", "2a", 0, 0.3658, 0.6681], ["P", "2a", 0, 0.3924, 0.3803], ["P", "2b", 0.5, 0.2074, 0.5235], ["P", "2b", 0.5, 0.3728, 0.6688], ["P", "2b", 0.5, 0.3941, 0.392], ["P", "4c", 0.245, 0.4093, 0.9168], ["P", "4c", 0.249, 0.2433, 0.7638]], "relaxed_in": "r²SCAN+rVV10", "starting_structure": "a calculated one from the Open Quantum Materials Database"}, "ground_state": {"method": "r²SCAN+rVV10", "program": "dft", "energy_above_hull_meV_per_atom": 0, "magnetic_order": "none"}, "notes_on_the_results": {"notes": ["Without the coupling, neither edge is a threefold level that lies clear of the other bands, so no split-off energy is given.", "Spins at the valence edge: the band's two branches lie within 1 meV of each other. The edge lies 0.105 Å⁻¹ from the zone-boundary point k = (0, 0.5, 0), where time reversal makes them meet, and 4.8 meV higher than the band there. That is more than the splitting, so the edge has been moved by something else, and no linear coefficient describes it.", "Spins at the conduction edge: the band's two branches lie within 1 meV of each other. Near the zone-boundary point k = (0.5, 0, 0) they have no splitting that is linear in k, or one with a coefficient under 0.05 eV Å. The fit gives about 0.014, which is too small to be resolved here.", "The remaining notes are on the crystal's structure and ground state.", "Learned potentials relaxed some other structures of this formula and put them higher, and DFT didn't calculate them, so one may still be lower."]}, "run_times": {"this_property": ["r²SCAN single point (24 atoms, 18 k-points): 14 s on 4 vCPUs (AMD EPYC).", "r²SCAN single point (24 atoms, 64 k-points): 9 s on 16 vCPUs (AMD EPYC).", "r²SCAN single point with band energies, 2 runs (24 atoms, 18 k-points): 11 s (bands at 25 k-points) and 18 s (bands at 48 k-points) on 16 vCPUs (AMD EPYC).", "r²SCAN single point with band energies (24 atoms, 18 k-points, bands at 7 k-points): 46 s on 4 vCPUs (Intel Xeon).", "r²SCAN+SOC single point with band energies (24 atoms, 18 k-points, with a search for the band edges over many further k-points): 70 s on 16 vCPUs (AMD EPYC).", "Together these used 33 vCPU-minutes."]}}